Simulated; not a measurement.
{"subject": "Diffusion of one Cu adatom at a B step (with a triangular microfacet), with Zn in every second site of its edge, of Cu(111)", "series": ["Cu adatoms at a B step (with a triangular microfacet) of Cu(111), with a solute in its edge, in which the solute changes"], "substrate": "The cell has Cu₉₄Zn₂ and one adatom, in 10.07 × 11.81 Å at 90°, and is 24.2 Å high. It was cut from the fcc crystal (a = 3.561 Å in r²SCAN+rVV10), with close-packed rows along x, and its lowest 48 atoms are held. The slab is the vicinal (3 3 2) face, whose straight steps have no kinks and lie only five or six rows apart. The added element's arrangement is a chosen model, and wasn't compared with others, such as mixed, clustered or misfitted ones. The clean slab was relaxed in each semilocal method, also from one random shake, which found nothing lower by over 0.02 eV. No other reconstruction was tried, whatever the real face does.", "method": {"r²SCAN+rVV10": "Plane-wave PAW in the DFT code, with a cutoff of 450 eV (the middle of a smooth one), 3 × 3 k-points centred on Γ, Gaussian smearing of 0.15 eV extrapolated to zero, and a dipole correction. Sites and saddles were run without spin, unless a test of each found a lower magnetic state. Each site and saddle is converged to 0.03 eV/Å on DFT's own forces, and each saddle's DFT curvature along its path is negative or nearly zero, unless a doubt says otherwise. Forces had an SCF tolerance of 1e-6 eV an atom, which is looser than the default. Each energy had the default, and the program's search for lower electronic states.", "PBEsol": "Converged in the same way at its own lattice constant (+0.1%), with a cutoff of 420 eV. Its points began at r²SCAN+rVV10's, and it had no search of its own for other sites or paths.", "RPBE": "Converged in the same way at its own lattice constant (+3.2%), with a cutoff of 420 eV. Its points began at r²SCAN+rVV10's, and it had no search of its own for other sites or paths.", "search": "The learned potential PET-MAD-S v1.6.0, corrected to this case's 41 r²SCAN+rVV10 points, proposed the structures. From 23 unlike places it found 8 sites and traced 7 paths between sites, and 6 exchanges with one surface atom, of which DFT followed the lowest if it came within about 0.6 eV of the hops. Every energy here is DFT's, but which sites a saddle joins, and the stability of each point in other directions, rest on that corrected potential.", "left_out": "The energies have no zero-point or thermal part, and no spin–orbit coupling. The cell is neutral, and the surface has no defects but those named."}, "known_errors": ["Against 5 measured barriers along steps, r²SCAN+rVV10's median error is 35% (0.27 eV), and against 10 measured Ehrlich–Schwoebel barriers it is 0.15 eV (120% of their mean size), with 0.68 eV the worst. PBEsol's are 39% and 136%, and RPBE's 30% and 98%. Always guessing the median measured value would err by 18% and 0.05 eV (44%), so both miss our marks. It was noticed afterwards that one measured descent probably counts from a trap at the step's brink. Counted so, r²SCAN+rVV10's median error falls to 0.10 eV (85%), which still misses. Real steps have kinks, at which descent can be easier. On flat faces, mostly of metals, r²SCAN+rVV10's barriers have a median error of 26% against 87 measurements, which misses our mark of 20%.", "Against 26 measured adsorption energies of metal atoms, nearly all on metals, r²SCAN+rVV10's median error is 26% (0.53 eV; always guessing the measured median gives 15%), and it binds too strongly in 21. That misses our mark of 10%.", "A harder search from other starts, begun on another potential, was made for 7 random cases of this sort (1 slower one had not ended, and may do worse). It changed none of 27 barriers by over 0.03 eV, and 1 more had a value in only one of the searches. Rearranged structures are only met by chance, and it met one over 0.1 eV below the usual search's lowest in none of those cases.", "In 4 random cases at steps, one more layer with a finer k-mesh and more vacuum changed barriers by a mean of 0.02 eV (4% of their mean size) and at most 0.05 eV, and adsorption energies by a mean of 0.01 eV (1% or less of their mean size) and at most 0.01 eV. It changed one case's Ehrlich–Schwoebel barriers by more, from +0.09 to -0.06 eV by a hop, and from -0.07 to -0.16 by exchange. Wider terraces weren't tried. "], "meanings": "An adsorption energy is from the clean slab and the free atom, and is negative where the atom binds. The terrace's hop runs along the step, between the first and second rows behind the edge's own. A barrier for descending counts from the lowest site at the brink, or from the terrace's if the brink has none. An Ehrlich–Schwoebel barrier is the descent's saddle less that of the terrace's hop. In an exchange the adatom takes the place of an atom of the edge, and pushes it out to the step's foot. Exchange on the terrace and along the foot isn't covered, though on some (100) faces it is the terrace's easier move.", "energies_eV": {"barrier for hopping on the terrace": {"r²SCAN+rVV10": 0.052, "PBEsol": 0.057, "RPBE": 0.051}, "barrier for hopping along the step's foot": {"r²SCAN+rVV10": 0.378, "PBEsol": 0.383, "RPBE": 0.319}, "barrier for descending by a hop": {"r²SCAN+rVV10": 0.603, "PBEsol": 0.602, "RPBE": 0.438}, "Ehrlich–Schwoebel barrier, by a hop": {"r²SCAN+rVV10": 0.548, "PBEsol": 0.531, "RPBE": 0.362}, "barrier for descending by exchange": {"r²SCAN+rVV10": 0.131, "PBEsol": 0.136, "RPBE": 0.13}, "Ehrlich–Schwoebel barrier, by exchange": {"r²SCAN+rVV10": 0.077, "PBEsol": 0.064, "RPBE": 0.055}, "energy at the step's foot, from the terrace": {"r²SCAN+rVV10": -0.673, "PBEsol": -0.663, "RPBE": -0.486}, "adsorption energy at the step's foot": {"r²SCAN+rVV10": -3.827, "PBEsol": -3.762, "RPBE": -2.811}}, "agreement_between_methods": ["The barrier for hopping along the step's foot spans 0.064 eV among these 3 methods, or 18% of their mean size.", "The adsorption energy at the step's foot spans 1.016 eV among these 3 methods, or 29% of their mean size.", "Of descent by a hop and descent by exchange, descent by exchange is lower in r²SCAN+rVV10, PBEsol and RPBE.", "They agree on the sign of each energy that more than one of them gives."], "rates_per_second": {"about": "At 25, 100, 250 and 400 °C, for crossing one copy of that saddle from the site that its barrier counts from, by transition-state theory with no tunnelling or recrossing. Every method takes r²SCAN+rVV10's prefactors, which treat the adatom alone, on a held slab, as a quantum harmonic oscillator. The prefactors haven't been checked against measurements, and an error of 0.1 eV in a barrier changes a rate 49-fold at 25 °C and 5.6-fold at 400 °C.", "hopping on the terrace": {"prefactor": "2.0e12, 2.0e12, 2.0e12, 2.0e12 (from vibrations of 2.7, 2.7 and 5.8 THz at the site, and 3.6 and 5.8 THz across the saddle)", "note": "The barrier is under 3 kT from 25 °C in r²SCAN+rVV10, PBEsol and RPBE. The motion is then no longer by separate hops, and the rate is only a scale.", "r²SCAN+rVV10": "2.6e11, 4.0e11, 6.3e11, 8.1e11", "PBEsol": "2.2e11, 3.4e11, 5.6e11, 7.5e11", "RPBE": "2.7e11, 4.1e11, 6.4e11, 8.3e11", "fastest_over_slowest": "1.3, 1.2, 1.1, 1.1"}, "hopping along the step's foot": {"prefactor": "2.4e12, 2.4e12, 2.4e12, 2.4e12 (from vibrations of 2.9, 4.3 and 5.2 THz at the site, and 4.7 and 5.7 THz across the saddle)", "r²SCAN+rVV10": "9.8e5, 1.9e7, 5.5e8, 3.6e9", "PBEsol": "8.1e5, 1.6e7, 4.9e8, 3.3e9", "RPBE": "9.8e6, 1.2e8, 2.0e9, 9.9e9", "fastest_over_slowest": "12, 7.3, 4.1, 3"}, "descending by a hop": {"prefactor": "2.2e12, 2.2e12, 2.2e12, 2.2e12 (from vibrations of 2.6, 2.7 and 5.8 THz at the site, and 3.3 and 5.5 THz across the saddle)", "r²SCAN+rVV10": "1.4e2, 1.6e4, 3.5e6, 6.8e7", "PBEsol": "1.5e2, 1.6e4, 3.5e6, 6.9e7", "RPBE": "8.8e4, 2.7e6, 1.3e8, 1.2e9", "fastest_over_slowest": "6.2e2, 1.7e2, 39, 17"}, "descending by exchange": {"prefactor": "2.0e12, 2.0e12, 2.0e12, 2.0e12 (assumed to be that for hopping on the terrace, so these rates may be tenfold off or more)", "note": "The barrier is under 3 kT from 250 °C in r²SCAN+rVV10 and RPBE, and from 400 °C in PBEsol. The motion is then no longer by separate hops, and the rate is only a scale.", "r²SCAN+rVV10": "1.2e10, 3.4e10, 1.1e11, 2.1e11", "PBEsol": "1.0e10, 2.9e10, 9.8e10, 1.9e11", "RPBE": "1.3e10, 3.5e10, 1.1e11, 2.1e11", "fastest_over_slowest": "1.3, 1.2, 1.1, 1.1"}}, "sites_and_saddles_in_r²SCAN+rVV10": {"terrace site": {"nearest_neighbours_A": "3 Cu at 2.35", "distance_beyond_the_edge's_row_A": -2.83, "height_over_the_edge's_row_A": 1.88, "most_displaced_atom_of_the_slab": "Cu, by 0.04 Å", "adatom's_Bader_charge_e": 0.04, "adatom's_Hirshfeld_moment_muB": 0.0, "change_in_the_work_function_eV": -0.32, "atoms_around_the_adatom_A": "Cu 0.00 0.00 0.00; Cu 1.29 1.02 -1.67; Cu -1.29 1.02 -1.67; Cu 0.00 -1.15 -2.05; Cu 0.00 3.10 -1.34; Cu 2.51 -1.12 -2.02; Cu -2.51 -1.12 -2.02; Cu 1.26 -0.03 -3.92; Cu -1.26 -0.03 -3.92; Cu 0.00 2.12 -3.58"}, "saddle on the terrace": {"energy_over_the_terrace_site_eV": 0.052, "nearest_neighbours_A": "2 Cu at 2.29, 1 Cu at 2.70, 1 Cu at 2.72", "distance_beyond_the_edge's_row_A": -3.22, "height_over_the_edge's_row_A": 1.87, "most_displaced_atom_of_the_slab": "Cu, by 0.13 Å", "adatom's_Bader_charge_e": 0.04, "adatom's_Hirshfeld_moment_muB": 0.0, "change_in_the_work_function_eV": -0.3, "adatom's_rough_share_of_the_motion_along_the_path": 0.98, "atoms_around_the_adatom_A": "Cu 0.00 0.00 0.00; Cu -0.69 -0.80 -2.04; Cu 0.66 1.46 -1.64; Cu 1.81 -0.73 -1.86; Cu -1.85 1.33 -1.49; Cu 0.60 -2.89 -2.32; Cu 3.14 1.39 -1.57; Zn -0.64 3.55 -1.19; Cu -3.18 -0.75 -1.95; Cu 0.60 0.34 -3.85; Cu -1.93 -2.90 -2.34"}, "site at the brink": {"energy_over_the_terrace_site_eV": -0.002, "nearest_neighbours_A": "1 Cu at 2.34, 1 Cu at 2.35, 1 Cu at 2.36", "distance_beyond_the_edge's_row_A": -1.35, "height_over_the_edge's_row_A": 1.88, "most_displaced_atom_of_the_slab": "Cu, by 0.04 Å", "adatom's_Bader_charge_e": 0.02, "adatom's_Hirshfeld_moment_muB": 0.0, "change_in_the_work_function_eV": -0.32, "atoms_around_the_adatom_A": "Cu 0.00 0.00 0.00; Cu 0.00 1.69 -1.62; Cu 1.28 -0.47 -1.92; Cu -1.28 -0.47 -1.92; Zn 2.50 1.67 -1.50; Zn -2.51 1.68 -1.50; Cu 0.00 -2.59 -2.27; Cu 0.00 0.67 -3.84"}, "saddle of the descent by a hop": {"energy_over_the_terrace_site_eV": 0.601, "nearest_neighbours_A": "1 Cu at 2.29, 1 Zn at 2.33", "distance_beyond_the_edge's_row_A": 1.06, "height_over_the_edge's_row_A": 1.66, "most_displaced_atom_of_the_slab": "Zn, by 0.04 Å", "adatom's_Bader_charge_e": -0.02, "adatom's_Hirshfeld_moment_muB": 0.0, "change_in_the_work_function_eV": -0.3, "adatom's_rough_share_of_the_motion_along_the_path": 0.98, "atoms_around_the_adatom_A": "Cu 0.00 0.00 0.00; Cu -1.13 -0.76 -1.84; Zn 1.43 -0.70 -1.70; Cu 0.15 -2.88 -2.13; Cu 0.15 0.44 -3.60; Zn -3.62 -0.71 -1.72"}, "saddle of the descent by exchange": {"energy_over_the_terrace_site_eV": 0.129, "nearest_neighbours_A": "1 Cu at 2.31, 1 Zn at 2.31, 1 Cu at 2.46, 1 Cu at 2.73", "distance_beyond_the_edge's_row_A": -0.9, "height_over_the_edge's_row_A": 1.64, "most_displaced_atom_of_the_slab": "Zn, by 0.63 Å", "adatom's_Bader_charge_e": -0.03, "adatom's_Hirshfeld_moment_muB": 0.0, "change_in_the_work_function_eV": -0.23, "adatom's_rough_share_of_the_motion_along_the_path": 0.28, "atoms_around_the_adatom_A": "Cu 0.00 0.00 0.00; Cu 0.99 -1.02 -1.82; Zn -0.37 1.84 -1.35; Cu -1.52 -0.91 -1.71; Cu 2.07 1.12 -1.39; Cu -2.80 1.19 -1.43; Cu -0.30 0.21 -3.64; Cu -0.31 -3.08 -2.13; Cu 3.47 -0.94 -1.75; Cu 0.97 2.38 -3.27"}, "site at the step's foot": {"energy_over_the_terrace_site_eV": -0.673, "nearest_neighbours_A": "1 Cu at 2.36, 1 Cu at 2.42, 1 Cu at 2.45, 1 Cu at 2.46, 1 Zn at 2.49", "distance_beyond_the_edge's_row_A": 2.17, "height_over_the_edge's_row_A": -0.07, "most_displaced_atom_of_the_slab": "Cu, by 0.09 Å", "adatom's_Bader_charge_e": -0.01, "adatom's_Hirshfeld_moment_muB": 0.0, "change_in_the_work_function_eV": -0.07, "atoms_around_the_adatom_A": "Cu 0.00 0.00 0.00; Cu 0.04 -0.98 -2.14; Cu -1.23 1.19 -1.72; Cu 1.31 1.18 -1.70; Cu -1.21 -2.13 -0.28; Zn 1.30 -2.11 -0.16; Cu -2.48 -0.95 -2.06; Cu 2.56 -0.95 -2.07; Cu 0.04 3.29 -1.34; Cu -1.22 0.08 -4.01"}, "saddle along the step's foot": {"energy_over_the_terrace_site_eV": -0.295, "nearest_neighbours_A": "1 Cu at 2.28, 1 Zn at 2.31, 2 Cu at 2.53", "distance_beyond_the_edge's_row_A": 2.11, "height_over_the_edge's_row_A": -0.07, "most_displaced_atom_of_the_slab": "Zn, by 0.30 Å", "adatom's_Bader_charge_e": 0.02, "adatom's_Hirshfeld_moment_muB": 0.0, "change_in_the_work_function_eV": -0.08, "adatom's_rough_share_of_the_motion_along_the_path": 0.91, "atoms_around_the_adatom_A": "Cu 0.00 0.00 0.00; Cu 0.00 1.33 -1.85; Zn 0.00 -2.31 -0.07; Cu 1.24 -0.89 -2.01; Cu -1.24 -0.89 -2.01; Cu -2.50 1.22 -1.67; Cu 2.50 1.22 -1.67; Cu 2.49 -2.09 -0.27; Cu -2.49 -2.09 -0.27; Cu 1.27 3.36 -1.35; Cu -1.27 3.36 -1.35; Cu 0.00 -3.10 -2.49; Cu 0.00 0.12 -4.00"}}, "clean_surface": {"work_function_eV": {"r²SCAN+rVV10": 4.77, "PBEsol": 4.77, "RPBE": 4.45}}, "free_atom": {"moment_muB": {"r²SCAN+rVV10": 1.0, "PBEsol": 1.0, "RPBE": 1.0}}, "run_times": ["r²SCAN+rVV10 relaxation of a bulk metal in the DFT code (1 atoms): 8 s on 8 vCPUs (AMD EPYC).", "r²SCAN+rVV10 relaxation of a clean slab (96 atoms): 659 s on 16 vCPUs (AMD EPYC).", "search for sites and paths on the learned potential PET-MAD-S v1.6.0 (97 atoms): 897 s on 8 vCPUs (AMD EPYC).", "r²SCAN+rVV10 single points that steer the search in the DFT code, 7 runs (97 atoms): 170 to 355 s each on 16 vCPUs (AMD EPYC, Intel Xeon).", "search for sites and paths on the learned potential PET-MAD-S v1.6.0, corrected to the DFT points so far, 4 runs (97 atoms): 384 to 1,012 s each on 8 vCPUs (AMD EPYC, Intel Xeon).", "r²SCAN+rVV10 points that settle a minimum, and its search for lower states, in the DFT code, 3 runs (97 atoms): 647 to 1,026 s each on 16 vCPUs (AMD EPYC).", "r²SCAN+rVV10 points that settle a saddle, and its search for lower states, in the DFT code, 6 runs (97 atoms): 663 to 2,447 s each on 16 vCPUs (AMD EPYC, Intel Xeon).", "r²SCAN+rVV10 single point of a clean slab, with the search for lower states, in the DFT code (96 atoms): 1,857 s on 16 vCPUs (Intel Xeon).", "r²SCAN+rVV10 states of a free atom in the DFT code (1 atoms): 31 s on 8 vCPUs (AMD EPYC).", "r²SCAN+rVV10 single points for the adatom's vibrations in the DFT code, 6 runs (97 atoms): 249 to 825 s each on 16 vCPUs (AMD EPYC, Intel Xeon).", "PBEsol relaxation of a bulk metal in the DFT code (1 atoms): 7 s on 8 vCPUs (AMD EPYC).", "PBEsol relaxation of a clean slab, 2 runs (96 atoms): 33 to 739 s each on 16 vCPUs (AMD EPYC, Intel Xeon).", "PBEsol single point of a clean slab, with the search for lower states, in the DFT code (96 atoms): 355 s on 16 vCPUs (AMD EPYC).", "PBEsol states of a free atom in the DFT code (1 atoms): 11 s on 8 vCPUs (AMD EPYC).", "PBEsol points that settle a minimum, and its search for lower states, in the DFT code, 3 runs (97 atoms): 388 to 512 s each on 16 vCPUs (AMD EPYC, Intel Xeon).", "PBEsol points that settle a saddle, and its search for lower states, in the DFT code, 6 runs (97 atoms): 340 to 738 s each on 16 vCPUs (AMD EPYC, Intel Xeon).", "RPBE relaxation of a bulk metal in the DFT code (1 atoms): 6 s on 8 vCPUs (AMD EPYC).", "RPBE relaxation of a clean slab, 2 runs (96 atoms): 46 to 505 s each on 16 vCPUs (AMD EPYC).", "RPBE single point of a clean slab, with the search for lower states, in the DFT code (96 atoms): 361 s on 16 vCPUs (AMD EPYC).", "RPBE states of a free atom in the DFT code (1 atoms): 11 s on 8 vCPUs (AMD EPYC).", "RPBE points that settle a minimum, and its search for lower states, in the DFT code, 3 runs (97 atoms): 308 to 763 s each on 16 vCPUs (AMD EPYC, Intel Xeon).", "RPBE points that settle a saddle, and its search for lower states, in the DFT code, 6 runs (97 atoms): 382 to 952 s each on 16 vCPUs (AMD EPYC, Intel Xeon)."]}